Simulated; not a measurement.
{"compound": "Ta(C5Me5)(C7H7)", "formula": "C17H22Ta", "g_per_mol": 407.3, "ligands_with_charges_guessed_from_their_bond_lengths": {"C5Me5": "Cc1c(C)c(C)[c-](C)c1C, bound by 5 C", "C7H7": "C1=CC=C[CH-]C=C1, bound by 7 C"}, "crystal": "The start is a measured structure (at 193 K, Wontae Noh and Gregory S. Girolami, 2008, doi:10.1021/ic7015963; COD 4304128). Some of its sites were disordered, and only one of each was kept. As it's used here, it's in Pnma and is made of molecules, with 4 C17H22Ta in a primitive cell.", "method": "Plane-wave PAW DFT in VASP 6.6.1, at 520 eV, without spin–orbit coupling. rev-vdW-DF2 relaxed the crystal, with its cell and in its starting symmetry unless a mode at Γ proved clearly unstable, and the free molecule. r²SCAN-D4, r²SCAN+rVV10 and, in all but the dearest crystals, PBE0-D4 are single points on those structures. The compound is taken to stay this crystal and to evaporate whole: melting, other crystal forms, the loss of a ligand and decomposition weren't calculated, so a value doesn't show that it can be sublimed. Each molecule is in a cube that keeps it over 9 Å from its images, with a dipole correction. The crystal's k-mesh is 2×2×2 for its energies, in a primitive cell of 10.4×11.3×12.0 Å, and repeats over at least 10.5 Å for its relaxation. PBE0's exact exchange is cut off at 7 Å in both phases. No larger or smaller molecule was tried in the vapour. Its vibrations weren't calculated, so it has no vapour pressure, and the crystal's stability is untested.", "known_errors": ["In a check against measurements, rev-vdW-DF2 met our marks for enthalpies and temperatures, but missed our mark for changes between like compounds. They're mostly halides, carbonyls, cyclopentadienyls and β-diketonates, with no amide or alkoxide. Some vibrations, single points and gases' shapes were redone after its first scores.", "On 69 measured crystals the enthalpy's mean error was 13% in rev-vdW-DF2, 13% in r²SCAN-D4, 19% in r²SCAN+rVV10 and 11% in PBE0-D4, with biases of +8%, +3%, +17% and +3%. Part of that is the measurements', as two of one compound differ by 13% on average, in the 39 that have several. In rev-vdW-DF2 the change between 92 like pairs was off by 14 kJ/mol (81% of its mean size), with the right sign in 40 of the 53 changes of 10 kJ/mol or more.", "On 29, the kelvins at which a measured pressure is reached were off by 8%, 12%, 8% and 12%, in that order of methods, and the pressures by a mean 1.0, 1.6, 1.0 and 1.7 powers of ten. For the 16 metal-organics, hypothetical packings included, log10 of the calculated pressure over the measured one averaged +1.2, +1.9, +0.1 and +2.4, and 9 M(acac)3's entropies of sublimation were 12 to 20% too high, which r²SCAN+rVV10's high enthalpies offset.", "Hypothetical packings were off by 24% in 25 enthalpies and 15% in 6 temperatures, in rev-vdW-DF2. The worst temperature, ZrBr4's, was off by -44%.", "A second DFT program, our DFT code, repeated 44 early crystals' static energies on the same structures. It differed by a mean 1.5% in r²SCAN+rVV10, but was always lower in rev-vdW-DF2: by 4 to 7% for compounds with carbon, and by up to 18% for halides.", "In small crystals, 680 eV (six tested) or finer grids (five) moved the static energies by 0.6% at most. Another 3 Å on the least vacuum and the mesh's least repeat (eleven) moved them by up to 0.3%, or 2% in SbI3. A larger cell for the vibrations moved six crystals' entropies by up to 1.6%, and their lowest optical modes by up to 7%, but in 39 whose first cell had forces of over 0.04 eV/Å it moved the entropy by up to 6%, and in 17 of those a low mode by 10 to 58%. ", "For a random 30 early molecules of over 35 atoms, a longer search of the gas's shapes, from another seed, gained at most 0.6 kJ/mol (0.3% of the static energy). "], "spin": {"net_unpaired_electrons": "1", "about": "The lowest that was found in r²SCAN, for the molecule in its starting shape. It's held in both phases, with the crystal's molecules parallel.", "others_in_kJ_per_mol_above_it": {"3": 284}}, "sublimation": [{"change": "Ta(C5Me5)(C7H7), crystal → Ta(C5Me5)(C7H7), gas", "static_energy_kJ_per_mol": {"rev-vdW-DF2": 114.2, "r²SCAN-D4": 100.5, "r²SCAN+rVV10": 120.4, "PBE0-D4": 95.1, "range": "25.3 kJ/mol, 24% of their mean size"}, "enthalpy_at_298_K_kJ_per_mol_guessed_as_2RT_less": {"rev-vdW-DF2": 109.2, "r²SCAN-D4": 95.6, "r²SCAN+rVV10": 115.4, "PBE0-D4": 90.1, "range": "25.3 kJ/mol, 25% of their mean size"}}], "parts_of_the_first_static_energy_kJ_per_mol": {"parting_the_rigid_molecules_in_rev-vdW-DF2": 116.8, "their_relaxing_in_the_gas_in_rev-vdW-DF2": -2.6, "the_D4_term_of_r²SCAN-D4": 64.5, "the_D4_term_of_PBE0-D4": 104.7}, "in_rev-vdW-DF2": {"mean_bonds_Å": {"measured": {"Ta–C": 2.343}, "relaxed_crystal": {"Ta–C": 2.34}, "gas": {"Ta–C": 2.338}}, "crystal": {"density_g_per_cm3": 1.92, "short_contacts_between_molecules_Å": {"C···H": 2.78, "H···H": 2.24, "C···C": 3.52}, "space_group": "Pnma", "hall_symbol": "-P 2ac 2n", "cell_Å_and_degrees": [10.365, 12.047, 11.285, 90.0, 90.0, 90.0], "fractional_sites": "Ta 0.1495 0.2500 0.4896; C 0.4770 0.2500 0.4543; C 0.3474 0.0351 0.5718; C 0.1421 0.1186 0.7643; C 0.1662 0.1908 0.2965; C 0.0804 0.1172 0.3565; C 0.9741 0.1434 0.4321; C 0.9266 0.2500 0.4660; C 0.3705 0.2500 0.5442; C 0.3120 0.1534 0.5966; C 0.2181 0.1904 0.6814; H 0.4730 0.3234 0.3963; H 0.5731 0.2500 0.4972; H 0.4252 0.0062 0.6312; H 0.2651 0.9788 0.5851; H 0.3815 0.0247 0.4802; H 0.1274 0.0346 0.7284; H 0.0466 0.1545 0.7833; H 0.1929 0.1098 0.8502; H 0.2498 0.1523 0.2538; H 0.1072 0.0292 0.3533; H 0.9310 0.0727 0.4783; H 0.8517 0.2500 0.5345"}, "gas": {"Ta(C5Me5)(C7H7)": {"search": "The learned potential OrbMol-v2 relaxed 16 shaken starts, with any groups turned, and no other isomer tried. DFT relaxed the shape that it has in the crystal's start, and the potential's lowest. They ended within 0.3 kJ/mol. One ring was then turned halfway to its next atom and it was relaxed again, which gained under 0.3 kJ/mol, if anything.", "ligand_atoms_at_bonding_distance": "Ta has 12 C", "dipole_D_in_r²SCAN": 3.09, "structure_Å": "Ta -0.027 0.332 -0.045; C 1.506 -1.350 2.559; C 2.798 -1.639 -0.349; C -1.661 -1.655 2.267; C 0.428 -2.121 -2.440; C -2.327 -2.131 -0.824; C 1.191 2.172 0.636; C -0.038 2.167 1.357; C 1.402 1.995 -0.763; C -1.362 1.985 0.858; C 0.435 1.774 -1.787; C -1.782 1.766 -0.487; C -0.982 1.672 -1.664; C 0.751 -1.491 1.271; C 1.332 -1.620 -0.037; C -0.673 -1.628 1.139; C 0.267 -1.837 -0.976; C -0.972 -1.842 -0.250; H 0.919 -0.809 3.316; H 2.450 -0.804 2.418; H 1.756 -2.341 2.980; H 3.206 -2.663 -0.272; H 3.000 -1.279 -1.369; H 3.368 -1.004 0.346; H -1.787 -2.681 2.657; H -2.652 -1.300 1.946; H -1.337 -1.021 3.105; H 1.319 -1.625 -2.853; H -0.442 -1.776 -3.018; H 0.538 -3.205 -2.623; H -3.125 -1.642 -0.247; H -2.409 -1.783 -1.864; H -2.534 -3.217 -0.821; H 2.097 2.196 1.249; H 0.055 2.189 2.447; H 2.446 1.902 -1.074; H -2.142 1.885 1.617; H 0.840 1.535 -2.774; H -2.840 1.521 -0.616; H -1.513 1.367 -2.571"}}}, "run_times": ["r²SCAN single point on a molecule, to choose its spin, in VASP, 2 runs (40 atoms): 117 to 181 s each on 16 vCPUs (AMD EPYC).", "rev-vdW-DF2 relaxation of a crystal and its cell in VASP (160 atoms): 2,832 s on 16 vCPUs (AMD EPYC).", "single points on a crystal, up to r²SCAN+rVV10, in VASP (160 atoms): 1,441 s on 16 vCPUs (AMD EPYC).", "single points on a crystal, up to PBE0, in VASP (160 atoms): 5,668 s on 32 vCPUs (AMD EPYC).", "rev-vdW-DF2 single point on a molecule in its crystal's shape, in VASP (40 atoms): 5,764 s on 16 vCPUs (Intel Xeon).", "a search of a molecule's shapes, with the learned potential OrbMol-v2 (40 atoms): 55 s on 8 vCPUs (Intel Xeon).", "rev-vdW-DF2 relaxation of a molecule in VASP, 3 runs (40 atoms): 336 to 1,372 s each on 16 vCPUs (AMD EPYC).", "single points on a molecule, up to r²SCAN+rVV10, in VASP (40 atoms): 1,728 s on 16 vCPUs (Intel Xeon).", "single points on a molecule, up to PBE0, in VASP (40 atoms): 6,216 s on 16 vCPUs (Intel Xeon)."]}